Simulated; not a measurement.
{"formula": "Y4TeS2", "space_group": "R-3m", "property": "magnetic ground state among collinear orders", "method": {"name": "r²SCAN+rVV10", "program": "dft", "known_error": "On metals with no moment on V to Ni or in an f shell in our tests, it told rightly whether a magnet has a net moment or is an antiferromagnet in 4 of 7, gave moments to 7 of 18 that have no magnetic order, and made weak magnets' moments several times too large. Its competing phases and elements may have used one too. Put on one zero, their energies agreed within 0.13 meV per atom in nine of ten, but about one magnetic run in fifty ended in another state."}, "notes": ["The moments are spins alone, and a site's is that within a sphere whose radius is about 0.4 of its atom's shortest bond.", "A label such as Y1 counts that element's sites, in the structure's order.", "The values with spin–orbit coupling rest on a further run, with no atom moved and the spins started along c. All the others leave it out.", "The polarisation is averaged over about 0.1 eV."], "caution": "Some of these results are doubtful; see the notes after them.", "structure": {"cell": {"a": 3.963, "c": 39.224}, "sites": [["Y", "6c", 0, 0, 0.1294], ["Y", "6c", 0, 0, 0.2803], ["Te", "3a", 0, 0, 0], ["S", "6c", 0, 0, 0.4234]], "relaxed_in": "r²SCAN+rVV10", "starting_structure": "a calculated one from the Alexandria database"}, "values": {"magnetic_order": "ferromagnetic", "kind_of_order_is_decided_in_this_method": false, "net_moment_μB_per_formula_unit": 0.22, "magnetisation_T": 0.015, "site_moments_μB": {"Y1": 0.04}, "spin_polarisation_at_fermi_level_percent": 50, "with_spin_orbit": {"net_spin_moment_μB_per_formula_unit": 0.19}, "without_it_on_the_same_k_points": {"net_spin_moment_μB_per_formula_unit": 0.19}, "list_of_orders": [{"order": "parallel spins", "energy_meV_per_magnetic_atom": 0}, {"order": "no moments", "energy_meV_per_magnetic_atom": 3.7}]}, "ground_state": {"method": "r²SCAN+rVV10", "program": "dft", "energy_above_hull_meV_per_atom": 39}, "notes_on_the_results": {"notes": ["By their coarse meshes of k-points, the list's energies can be several meV off.", "The magnetic order is undecided, since the lowest states are too close to rank with confidence. The values are for one of them. DFT often gives a metal weak moments that the real one lacks, so this one's may not be real.", "No state is clearly lower than this one, of those found from six collinear starts. The list's distances and energies, per magnetic atom, are from rougher runs with fewer k-points, on the structure relaxed from parallel spins. With the full k-points, and relaxed only where that promised a gain, the best other state lies 3.2 meV per magnetic atom higher. One rougher run, whose opposed spins are slight within the atomic spheres, ended 0.4 meV per magnetic atom above parallel spins, and isn't counted among the other states. The atoms that count as magnetic here are half of the Y."]}}